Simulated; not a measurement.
{"formula": "ScCo3B2", "space_group": "P6/mmm", "property": "optical response and colour of a metal", "method": {"name": "r²SCAN", "program": "dft", "known_error": "In our tests on 21 metals, its reflectance near 633 nm missed the measured one by 4 percentage points in the median, but by 19 to 28 in copper, TiN and AuAl₂, and in an earlier test by 38 in VN."}, "notes": ["The spectrum is that of independent particles, without local fields or spin–orbit coupling. The free electrons' damping isn't calculated, but taken as 0.1 eV. The transitions between bands are smeared by 0.1 eV, and their lifetimes, which would smooth peaks and dips, are left out.", "A reflectance is a flat surface's at normal incidence, and the colour is that of its mirror reflection in daylight. They and ε are means over polarisations. The film is free-standing and has that mean ε, and the sunlight is AM1.5G. The sphere is far smaller than the wavelength, and a value for a range is a mean over photon energy.", "These are the figures of the magnetic order that is given, and can change much with that order. The plasma energy and colour can be far off if the moments are false. Its magnetic order, with its orbitals, has less symmetry than the structure, and so adds to any difference between polarisations. Domains, or warmth, would average that part out.", "The lowest plasmon is taken as the first energy at which ε₁ rises through zero with an ε₂ under 2, or under 5 if that zero is sharp. The strongest peak of energy loss can lie far higher. Over 8 eV ε₁ often grazes zero, so the plasmon can be many eV wide, and another zero could have counted. Its energy hasn't been tested against measurement.", "The remaining notes are on the crystal's structure and ground state.", "r²SCAN puts the magnetic metals Cr, Fe and Co too low in energy beside many of their compounds, so one that has been made can seem unstable, most of all where that element is among its competing phases.", "r²SCAN can give a metal moments that are too large, or that the real one lacks, and can choose the wrong order."], "values": {"unscreened_plasma_energy_of_free_electrons_eV": 3.04, "polarisation_of_plasmon_and_onset": "along c", "lowest_plasmon_eV": 16.05, "interband_onset_eV": null, "reflectance_percent": {"450 nm": 46, "550 nm": 51, "633 nm": 56, "650 nm": 57}, "permittivity_at_633_nm": {"ε1": -2.2, "ε2": 20}, "interband_ε2": {"0.5 eV": 64, "0.75 eV": 36, "1 eV": 33, "1.25 eV": 34, "1.5 eV": 28, "2 eV": 19, "3 eV": 12, "5 eV": 8.1}, "plasmonic_quality_−ε1/ε2_at_633_nm": 0.11, "colour_CIELAB": {"L*": 77, "a*": 2, "b*": 6, "C*": 6}, "sunlight_absorbed_by_an_opaque_piece_percent": 44, "daylight_through_a_10_nm_film_percent": 27, "width_of_hyperbolic_range_eV": null, "absorption_of_a_small_sphere_in_water_um2_per_um3": {"400 to 700 nm": 16, "700 to 1350 nm": 4.6}, "mean_interband_ε2_from_800_to_2500_nm": 36}, "structure": {"cell": {"a": 4.917, "c": 2.892}, "sites": [["Sc", "1a", 0, 0, 0], ["Co", "3g", 0.5, 0, 0.5], ["B", "2c", "1/3", "2/3", 0]], "relaxed_in": "r²SCAN", "starting_structure": "a measured one from the Crystallography Open Database"}, "ground_state": {"method": "r²SCAN", "program": "dft", "energy_above_hull_meV_per_atom": 7, "magnetic_order": "antiferromagnetic"}, "notes_on_the_results": {"notes": ["The free electrons' plasma energy is 3.04 eV (2.0 across c and 4.4 along c). The plasmon is given for light polarised along c, where the crystal conducts best. That polarisation's ε₁ first rises through zero at 2.70 eV, but with an ε₂ of 12 that is too damped to count as a plasmon. The lowest zero that is sharp, or has little loss, is the plasmon at 16.05 eV.", "For light polarised along c, the ε₂ of the transitions between bands is already over 1 at 0.3 eV, the lowest energy that is looked at, so no onset is given. A clear window, in which it stays under 1 just above the plasmon, is looked for only where the plasmon lies under 5 eV.", "At 633 nm, by axis, ε is −1.2 + 20i across c and −4.0 + 19i along c. Depending on the polarisation, the reflectance runs from 52 to 58%, a contrast of 5 points by the unrounded values.", "The absorption of a small sphere of it in water has no strong, clear peak between 0.5 and 5 eV, but rises to 50 μm² per μm³ by 5 eV. The sphere's plasmon needs ε₁ near −3.5 and a small ε₂.", "From 0.3 eV, the lowest energy that is looked at, to 1.83 eV, ε₁ is negative for one polarisation and positive for another, and that is the widest of several such stretches. But to count as hyperbolic it has to be larger in size than ε₂ in both, and no such range is 0.05 eV wide. Within that stretch it comes nearest at 0.88 eV, where ε is 21 + 30i across c and −31 + 33i along c.", "The order of its spins splits polarisations that the structure makes alike, so its contrast between polarisations and any hyperbolic range may owe something to that order, and aren't given as values."]}, "run_times": {"this_property": ["r²SCAN single point with independent-particle optics (12 atoms, 850 k-points, 82 empty bands, spin-polarised): 13 min on 16 vCPUs (AMD EPYC)."]}}